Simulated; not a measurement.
{"formula": "La2Mn3FeGe4", "space_group": "P-4m2", "property": "orbital make-up of the electronic states", "method": {"name": "r²SCAN, with Löwdin's projections of the states", "program": "our DFT code", "known_error": "In our tests on 61 crystals, our DFT code and VASP agreed within 0.05 eV on a centre and 1 point on a share nine times in ten, but another choice of orbitals often changes a share by 10 to 60% of itself, and typically moves a centre by 0.1 eV, or by 0.3 for an early metal's d and 0.7 for a metal's p."}, "notes": ["Our DFT code projects the states on free atoms' orbitals, made orthogonal by Löwdin's method, and our own script averages over energy, so counts and shares are approximate.", "A shell's centre is the mean energy of the middle 80% of its filled states, over all its element's atoms, and its marks are the means around their 10% and 90% points. Its count includes its share of the bonds, so a formally empty shell has one too.", "Energies are from the Fermi level, and states are counted down to −12 eV, or −17 for La 5d, Ge 4s and Ge 4p. A shell may have gaps between its marks, so its centre is a mean and needn't be a level. Weight in a distant band can pull a mark far out, and the centre too.", "Densities of states are of both spins, and are converged to about 5%, except beside narrow peaks and in dips. Those at the Fermi level are averaged over about 0.1 eV, so beside a steep edge they take in its tail.", "The rest of the states lies in shells that aren't named, such as most elements' outer s, or in no orbital, as between the atoms. Most metals' empty p shells aren't projected on, so their neighbours' counts and shares take in part of that weight.", "The d shell of La is wide enough to take in part of the neighbours' states, so its weight in the filled states and at the Fermi level can be too high.", "The f shell of La is empty in the free atom, so its count is mixed in from other states, and its weight in the filled states and at the Fermi level depends much on the projection.", "The remaining notes are on the crystal's structure and ground state.", "r²SCAN puts the magnetic metals Cr, Fe and Co too low in energy beside many of their compounds, so one that has been made can seem unstable, most of all where that element is among its competing phases.", "r²SCAN can give a metal moments that are too large, or that the real one lacks, and can choose the wrong order."], "caution": "The crystal's structure or ground state is in some doubt; see the notes after the results.", "values": {"filled_shells": {"La 5d": {"electrons_per_atom": 2.2, "centre_eV": -2.7, "lower_mark_eV": -8.0, "upper_mark_eV": -0.5}, "La 4f": {"electrons_per_atom": 0.2, "centre_eV": -1.74, "lower_mark_eV": -5.0, "upper_mark_eV": -0.3}, "Mn 3d": {"electrons_per_atom": 5.6, "centre_eV": -3.23, "lower_mark_eV": -4.4, "upper_mark_eV": -1.2}, "Fe 3d": {"electrons_per_atom": 6.7, "centre_eV": -2.44, "lower_mark_eV": -3.9, "upper_mark_eV": -0.4}, "Ge 4s": {"electrons_per_atom": 1.4, "centre_eV": -9.01, "lower_mark_eV": -10.2, "upper_mark_eV": -5.0}, "Ge 4p": {"electrons_per_atom": 3.2, "centre_eV": -2.93, "lower_mark_eV": -5.3, "upper_mark_eV": -1.0}}, "states_at_the_fermi_level_per_eV_per_atom": 0.34, "mean_states_per_eV_per_atom_in_ranges_from_the_fermi_level": {"−1.5 to 0 eV": 0.54, "−0.3 to 0 eV": 0.49, "0 to 0.3 eV": 0.38, "0 to 1.5 eV": 0.72}, "shares_at_the_fermi_level_percent": {"La 5d": 28, "Mn 3d": 27, "Fe 3d": 20, "Ge 4p": 14, "La 4f": 3, "Ge 4s": 2, "the rest": 7}, "states_at_the_fermi_level_per_eV_per_atom_of_its_element": {"La 5d": 0.47, "La 4f": 0.046, "Mn 3d": 0.3, "Fe 3d": 0.68, "Ge 4s": 0.014, "Ge 4p": 0.12}}, "structure": {"cell": {"a": 4.226, "c": 10.853}, "sites": [["La", "2g", 0, 0.5, 0.2553], ["Mn", "1a", 0, 0, 0], ["Mn", "1b", 0.5, 0.5, 0], ["Mn", "1c", 0.5, 0.5, 0.5], ["Fe", "1d", 0, 0, 0.5], ["Ge", "2g", 0, 0.5, 0.6212], ["Ge", "2g", 0, 0.5, 0.8671]], "relaxed_in": "r²SCAN", "starting_structure": "a guess, made by putting other elements into another crystal's structure, and relaxing or resizing it with learned potentials"}, "ground_state": {"method": "r²SCAN", "program": "our DFT code", "energy_above_hull_meV_per_atom": 21, "magnetic_order": "antiferromagnetic", "kind_of_order_is_decided_in_this_method": false}, "notes_on_the_results": {"notes": ["Within 1.5 eV of the Fermi level the density of states, per eV and atom and averaged over about 0.1 eV, is highest (1.32) at the upper end of that range. Within 1.5 eV of the Fermi level it is lowest (0.29) at +0.10 eV.", "The remaining notes are on the crystal's structure and ground state.", "The magnetic order is undecided, since the lowest states are too close to rank with confidence.", "In its magnetic order, a distortion shifts atoms by up to 0.03 Å, which is averaged out in the structure that is given."]}, "run_times": {"this_property": ["Our DFT code, r²SCAN single point with density of states (20 atoms, 243 k-points, 768-point k-mesh for the density of states, spin-polarised): 4.3 min on 16 vCPUs (AMD EPYC)."]}}